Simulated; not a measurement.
{"material": "amorphous Si₆₈Al₂₆Ca₆ oxynitride with 45% N", "nominal_atomic_percent": {"Al": 10.49, "Ca": 2.42, "N": 26.84, "O": 32.8, "Si": 27.45}, "how_its_cells_were_made": "The learned potential PET-MAD-S 1.6 cooled 6 melts of about 98 atoms (starting temperature 4000 to 4400 K) at 87 to 97 K/ps, with its pressure corrected to DFT's, to 45% of their starting temperature, and then to 300 K in a few ps. VASP, in r²SCAN+rVV10 without spin, then relaxed each glass's atoms and volume at 0 K. Springs kept the hot anions from pairing. So fast a quench leaves more disorder than a real glass has, and the composition may really crystallise or unmix.", "cell": "Number 6 of 6. One cell's values scatter about the glass's.", "atoms_in_the_cell": {"Al": 10, "Ca": 2, "N": 26, "O": 32, "Si": 27}, "structure": {"method": "A learned potential's quench, last relaxed in r²SCAN+rVV10 by our DFT code.", "cubic_cell_side_angstrom": 10.559, "positions_angstrom": {"Al": [[9.29, 3.85, 6.86], [6.47, 4.21, 2.76], [2.83, 7.42, 5.42], [4.37, 1.95, 6.08], [2.55, 8.24, 8.94], [0.5, 10.5, 9.49], [1.09, 1.17, 3.44], [1.95, 6.17, 2.13], [7.79, 10.02, 10.01], [2.22, 0.06, 1.21]], "Ca": [[9.22, 7.49, 9.41], [9.43, 10.49, 6.36]], "N": [[9.1, 6.73, 4.65], [9.82, 5.64, 10.41], [5.71, 1.21, 5.0], [7.14, 0.75, 8.91], [7.45, 2.63, 3.06], [2.75, 8.4, 3.89], [10.3, 3.64, 1.18], [5.27, 1.35, 2.13], [0.06, 9.03, 4.8], [3.83, 5.95, 5.3], [7.25, 4.82, 1.14], [2.48, 1.71, 2.34], [4.79, 4.54, 9.97], [3.59, 3.5, 5.53], [0.52, 7.38, 2.55], [5.45, 4.71, 7.32], [5.11, 9.78, 7.91], [9.18, 3.78, 5.0], [4.84, 2.09, 7.9], [2.85, 4.9, 8.04], [6.68, 9.77, 0.95], [0.13, 4.86, 7.47], [3.79, 9.65, 1.54], [4.6, 3.86, 2.98], [6.89, 3.41, 9.32], [3.15, 0.54, 6.35]], "O": [[2.16, 4.94, 3.35], [8.29, 8.06, 2.38], [7.06, 5.98, 9.12], [10.0, 1.7, 2.78], [8.79, 1.77, 0.07], [7.4, 8.67, 8.89], [6.26, 7.31, 7.0], [0.71, 0.25, 7.73], [4.91, 9.21, 5.4], [1.1, 3.44, 9.49], [9.54, 9.72, 9.83], [9.75, 7.49, 7.11], [2.05, 5.33, 0.3], [1.1, 10.11, 2.58], [6.88, 5.21, 4.14], [1.1, 7.26, 8.7], [7.26, 9.58, 6.29], [1.55, 2.59, 7.13], [3.46, 6.92, 1.82], [0.68, 1.02, 0.41], [5.55, 8.08, 2.85], [2.98, 8.41, 7.04], [6.88, 10.13, 3.59], [0.83, 1.16, 5.16], [3.69, 7.08, 9.52], [8.56, 1.13, 4.93], [9.19, 5.5, 2.57], [1.98, 9.63, 9.94], [4.7, 0.69, 10.18], [1.15, 6.83, 5.92], [9.03, 2.5, 7.95], [7.99, 5.26, 6.66]], "Si": [[8.27, 5.24, 4.9], [8.01, 2.16, 9.18], [3.95, 9.69, 6.66], [1.11, 8.73, 3.49], [3.51, 4.61, 4.19], [3.9, 8.28, 2.55], [6.21, 10.17, 5.15], [1.45, 3.92, 7.98], [6.51, 4.81, 10.22], [0.55, 4.55, 10.54], [1.6, 1.08, 6.59], [5.44, 0.73, 8.72], [0.53, 6.47, 7.43], [3.97, 2.39, 2.44], [3.91, 4.83, 6.58], [6.38, 1.4, 3.43], [8.99, 4.86, 1.11], [6.5, 8.8, 7.59], [6.88, 8.87, 2.37], [5.35, 3.52, 8.58], [5.13, 10.56, 1.03], [3.4, 5.51, 9.65], [9.46, 7.03, 2.97], [10.08, 2.0, 1.08], [10.2, 7.63, 5.51], [6.67, 5.83, 7.52], [8.82, 2.41, 4.05]]}}, "density": {"method": "The volume that VASP's r²SCAN+rVV10 gave after the learned potential's quench.", "known_error": "It was 4% from the measured density (root mean square) in 45 oxide glasses and dense films.", "g_per_cm3": 2.8}, "thermal_conductivity": {"method": "Calculated by the harmonic theory of Allen and Feldman, in r²SCAN+rVV10 without spin, by our plane-wave PAW DFT code. That relaxed the cell's atoms again at its volume, to 0.003 eV/Å, and found its force constants by perturbation theory, at 500 eV and Γ. They were interpolated to 4×4×4 wavevectors, with the long-ranged forces of the Born charges. A mode's diffusivity sums its couplings to the others by the heat flux, and we gave that sum's delta function a Gaussian's standard deviation of 1.7 meV, which is four spacings of the lower half of the modes. The modes have Bose–Einstein statistics, and the structure is frozen at every temperature. Anharmonicity, the long free paths of sound waves, any electrons' heat and a film's interfaces are left out.", "known_error": "It usually reads low, and it failed its check on films. For about 55 bulk oxide glasses at room temperature, it gave a median 0.8 of the measured value, and 0.65 to 1.1 for eight in ten. About a quarter of those were measured as diffusivities, which we multiplied by our own heat capacities. For 19 oxide and nitride films the median was 0.8 too, but that range was 0.5 to 1.6, and it predicted the changes between one laboratory's films no better than assuming none. In–Zn and In–Ga–Zn oxides read 0.45 to 0.75, and no oxide of Hf or Zr could be checked. Other temperatures are nearly unchecked, and the cold values can be much lower still, as Si₃N₄'s was at 100 K.", "at_300_k_w_per_m_k": 1.15, "along_x_y_and_z_at_300_k_w_per_m_k": [1.18, 1.12, 1.15], "by_temperature_w_per_m_k": {"100 K": 0.474, "150 K": 0.728, "200 K": 0.914, "250 K": 1.05, "300 K": 1.15, "400 K": 1.29, "500 K": 1.37, "600 K": 1.42}}, "dielectric_response": {"method": "Perturbation theory in r²SCAN+rVV10 by our DFT code, on a shifted 2×2×2 mesh, with the ions' part from the harmonic modes at Γ. One soft mode can dominate that part in a cell.", "known_error": "These weren't themselves checked against measurements. In 356 oxide cells both constants were a median 2% above those of a method in VASP, whose static constant erred by about 25% against measured oxides. That one was 1.6 to 1.8 times too high for five of nine films with much La or Zr, and only 0.4 to 0.6 of the four highest measured constants, those of Nb₂O₅, SrTa₂O₆, LaLuO₃ and a bismuth borate.", "electronic_dielectric_constant": 3.11, "static_dielectric_constant": 7.06, "mean_born_charges_e": {"Al": 2.81, "Ca": 2.53, "N": -2.16, "O": -1.9, "Si": 3.11}}, "run_times": ["r²SCAN+rVV10 relaxation, perturbation theory with a field and Allen–Feldman sums in our DFT code (97 atoms): 293 s on 16 vCPUs (AMD EPYC)."]}